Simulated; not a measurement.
{"formula": "PuF5", "space_group": "I4/m", "property": "lattice thermal conductivity", "of": {"temperature_K": 600}, "method": {"name": "the phonons' Boltzmann equation with three-phonon, four-phonon and isotope scattering but none by spins, and wave-like tunnelling between branches, on forces from r²SCAN+rVV10", "program": "The DFT code, phono3py 4.13 and FourPhonon 1.3, with our own scripts for the force constants", "known_error": "In our tests near 300 K, some in PBEsol, crystals that were too anharmonic for this method or had imaginary modes came out at 0.3 to 4 times the measured value."}, "notes": ["An element's sites are numbered in the order in which the structure lists them.", "Pu is taken as one isotope, and the defects that radioactive decay leaves in a real crystal, which lower its conductivity, are left out.", "Wavevectors q are in the reciprocal axes of the conventional cell.", "The vibrations are calculated without spin–orbit coupling, which can shift them with such heavy atoms.", "We haven't tested the vibrations of any compound of Np, Pu, Am or Cm against measurement.", "The remaining notes are on the crystal's structure and ground state.", "A partly filled 5f shell has several states in r²SCAN, and a calculation can end in one that is up to 0.1 eV per atom above the lowest, with another gap and another ranking of the magnetic orders.", "r²SCAN puts the filled 5f levels of plutonium too high and the empty ones too low, so the real gap may be much wider than r²SCAN's, as it was by 1.5 to 2 eV in our tests of three dioxides.", "r²SCAN+rVV10 can choose the wrong magnetic order, or give one to a crystal that really has none."], "caution": "Some of these results are doubtful; see the notes after them.", "values": {"conductivity_W_per_m_K": null}, "structure": {"cell": {"a": 6.314, "c": 4.419}, "sites": [["Pu", "2a", 0, 0, 0], ["F", "2b", 0, 0, 0.5], ["F", "8h", 0.1104, 0.2974, 0]], "relaxed_in": "r²SCAN+rVV10", "starting_structure": "a calculated one, made by putting other elements into a structure from the Materials Project or the Crystallography Open Database and relaxing it with the learned potential PET-OMat"}, "ground_state": {"method": "r²SCAN+rVV10", "program": "dft", "energy_above_hull_meV_per_atom": 2, "magnetic_order": "antiferromagnetic"}, "notes_on_the_results": {"notes": ["The conductivity isn't settled, since at 600 K the calculated widths of its phonons are on average 18.3% of their frequencies, counting none as over 100%, and we trust this perturbation theory only up to 8%. Without four-phonon scattering, whose calculated rates are unsure once they are so high, the mean width would be 9.3%. The fitted force constants give no imaginary phonon.", "Much of the heat would pass by tunnelling between modes, which this method overestimates in a crystal of weakly bound layers, chains or molecules. The solution itself came to 0.97 W/(m K), as a mean over directions. That and the figures below may be far off, and count as no values. In our tests, crystals that were too anharmonic mostly came out at 0.4 to 0.9 times their measured conductivities, but CuI at 4 times. The force constants were fitted to the forces in 70 randomly displaced supercells, with Born charges found by perturbation theory with PBEsol+U, on the crystal as relaxed in that, with a U of 4 eV on Pu.", "By direction, the solution came to 0.72 W/(m K) in the plane of a and b, and 1.47 along c. The lowest isn't settled, since much of it is tunnelling between modes, which this method overestimates across weakly bound layers or chains.", "The forces are those of the antiferromagnetic state that was calculated, at 0 K. Its spins then have less symmetry than the crystal, so the fit averages the force constants over their domains, and misses the harmonic forces by 1.0%. Heat that the spins carry is left out, and so is their scattering of phonons. That scattering would lower the lattice's part, above all where the spins are disordered. In our test at 300 K, MnF₂, MnO and MnTe, and NiO and Fe₂O₃ with a U, came out at 0.7 to 1.4 times their measured conductivities, but Cr₂O₃ at 3.4 times.", "The heat capacity is 2.70 MJ/(m³ K). In displacements as large as classical thermal motion's, the cubic forces are 26% of the harmonic ones. The strongest bonds set that figure, which says little of a loosely held atom. Over all the modes, most of which carry little heat, the phonons' widths are on average 18.3% of their frequencies, and would be 9.3% without four-phonon scattering. Four-phonon collisions make 39% of the scattering of those that carry the heat.", "Half of the heat is carried by phonons below 42 cm⁻¹, and nine tenths below 214, in a spectrum that reaches 620 and whose widest gap runs from 239 to 411. Half is carried by free paths of over 3.5 nm, in modes that hold 1.3% of the heat capacity. Half is carried by phonons that are faster than 3.2 km/s, and half by those that live longer than 0.93 ps. These medians follow whichever modes still carry the heat, so more scattering can raise them.", "By frequency, in steps of 50 cm⁻¹ from zero, the shares of the heat are 65, 15, 6, 4, 1, 0, 0, 0, 3 and 3%, with 3% above 500. By branch, counted from the lowest at each wavevector, the first 6 carry 13, 18, 47, 1, 3 and 2%, and the other 12 together 15%.", "These are the 8 modes with the largest shares of the heat on this mesh of 2,106 wavevectors, each with its number of equivalent wavevectors, its frequency, speed and lifetime, and their joint share: branch 3 at q = (1/9, 0, 1/13), ×8, 35 cm⁻¹, 5.7 km/s, 3.3 ps, 4.8%; branch 3 at q = (1/9, 1/9, 1/13), ×8, 36 cm⁻¹, 5.6 km/s, 2.9 ps, 3.6%; branch 3 at q = (2/9, 0, 1/13), ×8, 37 cm⁻¹, 5.5 km/s, 2.4 ps, 2.6%; branch 3 at q = (0, 0, 1/13), ×2, 35 cm⁻¹, 5.7 km/s, 5.4 ps, 2.4%; branch 3 at q = (2/9, 1/9, 1/13), ×8, 38 cm⁻¹, 5.4 km/s, 2.1 ps, 2.1%; branch 3 at q = (1/9, 2/9, 1/13), ×8, 38 cm⁻¹, 5.4 km/s, 2.1 ps, 2.0%; branch 3 at q = (1/9, 0, 0), ×4, 13 cm⁻¹, 2.3 km/s, 14 ps, 1.9%; branch 3 at q = (2/9, 2/9, 1/13), ×8, 39 cm⁻¹, 5.2 km/s, 1.8 ps, 1.6%. The modes nearest Γ also stand for the longer waves that the mesh misses, so their shares, and those of the lowest frequencies, depend on the mesh. The four-phonon rates are sampled at random, so the lifetime and share of a mode that is scattered mostly that way can be far off.", "It would be 66% higher without four-phonon scattering, the same with one isotope of each element, and 1% higher by relaxation times. Tunnelling between modes gives 37% of it, or 0.36 W/(m K), which is left out of the shares of the heat above. Our own correction for the longest sound waves, which phono3py's mesh samples poorly, gives 5% of the conductivity. In grains of 100 nm, whose walls scatter every phonon, it is 0.93 W/(m K), or 96% as much. That includes 0.36 W/(m K) of tunnelling, which was calculated again with the walls' scattering added to the modes' widths. Of the heat in those grains, tunnelling aside, half is carried below 43 cm⁻¹ and nine tenths below 421, and the lowest three branches carry 77%. Tunnelling isn't calculated again for the mean values without four-phonon scattering and with one isotope of each element, but is held at 0.36 W/(m K).", "By the fitted force constants, the lowest optical mode at Γ is 113 cm⁻¹, moving the atoms mostly along c, with 79% of its kinetic energy on F (78% on F2) and 21% on Pu; and the lowest mode of the waves that double the cell, at q = (1/2, 1/2, 0), is 29 cm⁻¹, moving the atoms mostly along c, with 83% of its kinetic energy on Pu and 17% on F. Under 40 cm⁻¹ the fit can be off by tens of cm⁻¹, and can hide a weak instability. A mode can be low because its atoms are heavy, so these shares needn't show which atom is held most loosely.", "At 600 K its phonons are strongly damped. Heat then also shifts their frequencies, which is left out, and can change the value by a third or more.", "A separate calculation of its harmonic spectrum, by frozen waves, found no imaginary mode at its own wavevectors.", "The remaining notes are on the crystal's structure and ground state.", "The ground state's moments on plutonium are the spins alone, without the orbital moments that spin–orbit coupling brings. The real moments on plutonium, and their order, may be quite different, or they may vanish."]}, "run_times": {"this_property": ["Drawing of randomly displaced supercells: 1 s on 4 vCPUs (Intel Xeon).", "r²SCAN+rVV10 single point, 78 runs (spin-polarised): from 1.8 min (36 atoms, 12 k-points) to 43 min (60 atoms, 12 k-points) on 16 vCPUs, summing to 21 h.", "r²SCAN+rVV10 single point, 2 runs (60 atoms, 3×3×3 k-mesh, spin-polarised): 34 to 40 min each on 32 vCPUs (Intel Xeon).", "r²SCAN+rVV10 single point, with its SCF unconverged, 3 runs (60 atoms, spin-polarised): from 6.0 min (12 k-points) to 52 min (3×3×3 k-mesh) on 16 vCPUs, summing to 96 min.", "PBEsol+U single point, 4 runs (12 atoms, spin-polarised): from 10 s (36 k-points, light settings) to 71 s (72 k-points) on 4 vCPUs (Intel Xeon), summing to 2.2 min.", "PBEsol+U search for the lowest filling of the orbitals, 2 runs (12 atoms, 18 k-points, spin-polarised, light settings): 8 s to 1.9 min each on 4 vCPUs (Intel Xeon).", "PBEsol+U relaxation, 3 runs (12 atoms, spin-polarised): from 10 s (60 k-points, 2 steps) to 64 s (216 k-points, 2 steps) on 16 vCPUs, summing to 2.2 min.", "PBEsol+U single point with band energies, 2 runs (12 atoms, 216 k-points, spin-polarised): 44 s (bands at 98 k-points) and 53 s (bands at 190 k-points) on 16 vCPUs (Intel Xeon).", "PBEsol+U DFPT permittivity and Born charges with their ground state (12 atoms, 75 k-points, 144-point k-mesh for the field's response in a reduced basis, 1,152-point k-mesh for the sum of the electric susceptibility, spin-polarised): 4.5 min on 16 vCPUs (Intel Xeon).", "phono3py and FourPhonon, phonon Boltzmann transport with three-phonon scattering and randomly sampled four-phonon processes, after a fit of force constants to given forces (6 atoms, 2,106 three-phonon q-points): 3.8 min on 16 vCPUs (Intel Xeon).", "Together these used 402 vCPU-hours."]}}